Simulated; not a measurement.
{"formula": "CsKMg2P2", "space_group": "P4mm", "property": "orbital make-up of the electronic states", "method": {"name": "r²SCAN+rVV10, with Löwdin's projections of the states", "program": "our DFT code", "known_error": "In our tests on 61 crystals, our DFT code and VASP agreed within 0.05 eV on a centre and 1 point on a share nine times in ten, but another choice of orbitals often changes a share by 10 to 60% of itself, and typically moves a centre by 0.1 eV, or by 0.3 for an early metal's d and 0.7 for a metal's p."}, "notes": ["Our DFT code projects the states on free atoms' orbitals, made orthogonal by Löwdin's method, and our own script averages over energy, so counts and shares are approximate.", "A shell's centre is the mean energy of the middle 80% of its filled states, over all its element's atoms, and its marks are the means around their 10% and 90% points. Its count includes its share of the bonds, so a formally empty shell has one too.", "Energies are from the valence-band top, and states are counted down to −17 eV. A shell may have gaps between its marks, so its centre is a mean and needn't be a level. Weight in a distant band can pull a mark far out, and the centre too.", "The shares of the highest filled and the lowest empty state are means over any states that are degenerate with them. Those within 0.3 eV can differ, since a flatter band nearby can outweigh that state.", "The empty d shell of Cs isn't projected on, so the other atoms' shares take in part of that weight.", "These states are calculated without spin–orbit coupling, which would split Cs 5p.", "The remaining notes are on the crystal's structure and ground state.", "The gap in r²SCAN+rVV10 is typically 20 to 30% too narrow, by our tests."], "caution": "Some of these results are doubtful; see the notes after them.", "structure": {"cell": {"a": 4.46, "c": 8.117}, "sites": [["Cs", "1a", 0, 0, 0], ["K", "1b", 0.5, 0.5, 0.2922], ["Mg", "2c", 0.5, 0, 0.6261], ["P", "1a", 0, 0, 0.4525], ["P", "1b", 0.5, 0.5, 0.7949]], "relaxed_in": "r²SCAN+rVV10", "starting_structure": "a calculated one from the Open Quantum Materials Database"}, "values": {"filled_shells": {"Cs 5p": {"electrons_per_atom": 5.9, "centre_eV": -9.12, "lower_mark_eV": -9.8, "upper_mark_eV": -8.5}, "K 3p": {"electrons_per_atom": 6.0, "centre_eV": -14.71, "lower_mark_eV": -14.8, "upper_mark_eV": -14.6}, "P 3p": {"electrons_per_atom": 5.0, "centre_eV": -1.3, "lower_mark_eV": -2.9, "upper_mark_eV": -0.3}}, "shares_within_0.3_eV_of_the_valence_band_top_percent": {"P 3p": 93, "the rest": 7}, "shares_within_0.3_eV_of_the_conduction_band_bottom_percent": {"P 3p": 3, "the rest": 97}, "shares_of_the_highest_filled_state_percent": {"P 3p": 96, "the rest": 4}, "shares_of_the_lowest_empty_state_percent": {"the rest": 100}}, "ground_state": {"method": "r²SCAN+rVV10", "program": "our DFT code", "energy_above_hull_meV_per_atom": 16, "magnetic_order": "none"}, "notes_on_the_results": {"notes": ["The highest energy at which Cs 5p holds most of the states is −8.88 eV, with no empty range between that and the next filled states. The highest energy at which K 3p holds most of the states is −14.63 eV, and the next band begins 4.45 eV above that.", "The rest of the states lies in shells that aren't named, such as most elements' outer s, or in no orbital, as between the atoms. At the conduction-band bottom it is so large that the named shells are a poor description. Most metals' empty p shells aren't projected on, so their neighbours' counts and shares take in part of that weight."]}, "run_times": {"this_property": ["Our DFT code, r²SCAN+rVV10 single point with density of states (6 atoms, 108 k-points, 1,183-point k-mesh for the density of states): 15 s on 16 vCPUs (Intel Xeon)."]}}